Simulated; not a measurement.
{"formula": "Li2ThBr6", "space_group": "P-31m", "property": "spin–orbit splittings at the band edges", "method": {"name": "r²SCAN with spin–orbit coupling", "program": "dft", "known_error": "In our tests on 11 semiconductors with no atom heavier than tellurium, r²SCAN's split-off energies were typically 5% under the measured ones (in Carrier and Wei, arXiv:cond-mat/0403409), while its gaps are usually too narrow, and its spin splittings have had only one test against measurement (Sakano et al., arXiv:1205.3005)."}, "notes": ["The bands, and so the gap, were made self-consistent with spin–orbit coupling, with no atom moved.", "The crystal has an inversion, which with time reversal keeps every level twofold, so no band's spins are split.", "Coordinates of k are in the reciprocal axes of the conventional cell.", "The remaining notes are on the crystal's structure and ground state.", "The gap of a halide in r²SCAN+rVV10 is typically 25 to 35% too narrow, by our tests.", "With spin–orbit coupling a gap in r²SCAN+rVV10 is usually too narrow, so it needn't be nearer the real one than the gap without."], "caution": "Some of these results are doubtful; see the notes after them.", "values": {"r²SCAN_gap_without_the_coupling_eV": 4.4, "r²SCAN_gap_with_the_coupling_eV": 4.23, "valence_top_at": "Γ", "conduction_bottom_at": "near k = (0.33, 0.33, 0.42)", "valence_spin_splitting_meV": 0, "valence_spin_splitting_coefficient_α_eV_Å": 0, "conduction_spin_splitting_meV": 0, "conduction_spin_splitting_coefficient_α_eV_Å": 0}, "structure": {"cell": {"a": 6.921, "c": 6.333}, "sites": [["Li", "2c", "1/3", "2/3", 0], ["Th", "1a", 0, 0, 0], ["Br", "6k", 0.3433, 0, 0.2465]], "relaxed_in": "r²SCAN+rVV10", "starting_structure": "a guess, made by putting other elements into another crystal's structure, and relaxing or resizing it with learned potentials"}, "ground_state": {"method": "r²SCAN+rVV10", "program": "dft", "energy_above_hull_meV_per_atom": 22, "magnetic_order": "none"}, "notes_on_the_results": {"notes": ["Without the coupling, the valence edge at Γ has three levels within 180 meV. With it, the second pair of levels there lies 103 meV lower than the first, and the third 421 meV lower. The closest fit to one threefold level has a split-off energy of 345 meV. That doesn't count as a value, since without the coupling another level lies only 238 meV beyond them, and may be among those pairs.", "Without the coupling, the conduction edge isn't a threefold level that lies clear of the other bands, so it gets no split-off energy."]}, "run_times": {"this_property": ["r²SCAN single point, 2 runs (9 atoms): 4 s (4×4×4 k-mesh) and 5 s (150 k-points) on 4 vCPUs (AMD EPYC).", "r²SCAN single point with band energies, 2 runs (9 atoms, 4×4×4 k-mesh): 5 s (bands at 16 k-points) and 7 s (bands at 49 k-points) on 4 vCPUs (AMD EPYC).", "r²SCAN+SOC single point with band energies (9 atoms, 4×4×4 k-mesh, with a search for the band edges over many further k-points): 8 s on 16 vCPUs (AMD EPYC).", "Together these used 3.5 vCPU-minutes."]}}